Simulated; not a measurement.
{"formula": "Fe3GaB", "space_group": "C2/m", "property": "band gap", "method": {"name": "HSE06, without phonons or spin–orbit coupling", "program": "dft", "known_error": "In our tests HSE06 closed several narrow gaps, of up to 0.3 eV, and an optical one of 0.75 eV. A zero can also be false where the real crystal has a lower symmetry."}, "notes": ["The remaining notes are on the crystal's structure and ground state.", "r²SCAN puts the magnetic metals Cr, Fe and Co too low in energy beside many of their compounds, so one that has been made can seem unstable, most of all where that element is among its competing phases.", "r²SCAN can give a metal moments that are too large, or that the real one lacks, and can choose the wrong order."], "structure": {"cell": {"a": 9.561, "b": 2.896, "c": 7.969, "beta": 91.63}, "sites": [["Fe", "4i", 0.0527, 0, 0.3626], ["Fe", "4i", 0.2343, 0, 0.6362], ["Fe", "4i", 0.4338, 0, 0.1601], ["Ga", "4i", 0.1591, 0, 0.0891], ["B", "4i", 0.4117, 0, 0.4471]], "relaxed_in": "r²SCAN", "starting_structure": "a calculated one from the Alexandria database"}, "values": {"band_gap_eV": 0.0}, "ground_state": {"method": "r²SCAN", "program": "dft", "energy_above_hull_meV_per_atom": 84, "band_gap_eV": 0.0, "magnetic_order": "antiferromagnetic"}, "run_times": {"this_property": ["HSE06 single point with band energies (20 atoms, 90 k-points, bands at 15 k-points, spin-polarised): 19 min on 16 vCPUs (AMD EPYC).", "HSE06 single point (20 atoms, 90 k-points, spin-polarised): 12 min on 16 vCPUs (AMD EPYC).", "Together these used 8.3 vCPU-hours."]}}